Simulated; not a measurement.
{"material": "amorphous SiO₂/largely crystalline HfO₂ with an oxide layer of 75% Dy and 25% Nb", "family": "dipole layers between amorphous silica and largely crystalline hafnia", "design": {"dopant": "Dy", "codopant": "Nb", "share": 25}, "added_cations_1e14_per_cm2": {"Dy": 5.44, "Nb": 1.81}, "method": "Learned potentials made this structure. NEP89 quenched the two films, and PET-MAD relaxed them, and then, with every mass set to 25 u, melted the middle of the stack at 5000 K, held it at 3200 K for 4.5 ps, cooled it to 1400 K in 9 ps and then to 100 K, and relaxed it. r²SCAN in our DFT code at 500 eV (PAW, Γ point, dipole correction) then relaxed it for up to 12 steps, towards 0.12 eV/Å. Atoms tagged 0 stayed where the potentials put them, and those tagged 2 moved as one body. The undoped stacks' and crystalline oxides' values were calculated beforehand in our DFT code, with the same PAW files. A threshold shift is the vacuum step of a blank, which is the same stack with a layer of HfO₂, less this stack's. The learned potential is poor for open 4f shells, so it melted Y in place of Dy, and only the DFT relaxation tells the two apart. There Dy is trivalent, with its 4f electrons held in the core, so their levels are left out of the gap.", "check_against_measurements": "This method missed its check: for six elements, differences between mean shifts were 0.32 V off, where 0.25 was allowed and predicting no change gives 0.44. That supports a large change's direction, and not its size. The other quantities are unchecked. Measured with Dy alone, in other stacks: about −0.25 V from a 1 nm cap, of which an unknown share reached the interface (Van Elshocht et al., Journal of Vacuum Science and Technology B 27, 209, 2009). No measured shift was compared for Nb.", "limits": "There is no silicon channel, gate metal or fixed charge, and the layer was put at the interface by hand. The potentials have no explicit long-range electrostatics. PET-MAD's energies favour large dipoles more than r²SCAN's do, so it probably exaggerates differences between layers. The slab's free faces can set its gap. The melt's height is fixed by an assumed volume for each oxide, which the added thickness mostly repeats.", "note": "This is one small glass. Its step scatters from glass to glass by 0.6 to 1.2 V, depending on the layer, so only the mean of many is a prediction. A state's shares are as our DFT code divides it among the atoms, and another division would give other shares.", "caution": "Some of these results are doubtful; see the notes after them.", "zero_of_the_shifts": "The blank only adds HfO₂ to HfO₂, which should shift nothing, yet its vacuum step lies 0.26 ± 0.05 V from that of the stack with no layer, for an unknown cause. So the zero of these shifts is unsure by about that much, and those from the blank were mostly more negative than the measured ones.", "threshold_shift_of_all_cells_V": {"mean": -0.32, "standard_error": 0.066, "cells": 128, "mean_from_the_stack_with_no_layer": -0.056}, "r2SCAN": {"vacuum_step_hafnia_less_silica_eV": -1.744, "slab_gap_eV": 3.19, "highest_filled_state_shares": {"O": 0.95, "Si": 0.04, "Hf": 0.0, "Dy": 0.01, "Nb": 0.0}, "lowest_empty_state_shares": {"O": 0.32, "Si": 0.0, "Hf": 0.07, "Dy": 0.02, "Nb": 0.59}, "threshold_shift_V": 0.828, "largest_force_left_eV_per_angstrom": 0.139, "dopants": {"Dy": {"effective_coordination_number": 5.3, "oxygen_bond_angstrom": 2.264, "share_of_its_oxygens_on_Si": 0.44, "share_of_its_oxygens_on_Hf": 0.56}, "Nb": {"effective_coordination_number": 4.68, "oxygen_bond_angstrom": 1.917, "share_of_its_oxygens_on_Si": 0.3, "share_of_its_oxygens_on_Hf": 0.5}}, "Si_O_Si_bridges": 40, "oxygens_on_one_Si": 16, "O_O_bonds": 0}, "structure_from_the_learned_potentials": {"cell_angstrom": [10.5, 10.5, 30.0], "elements": "O O O O O O O O O O Si O O Si O Si O Si Si Si O O Si O Si Si O O O O O O O O O Si Si Si Si O O O O Si Si Si Si O O O O O O Si O Si Si Si O Si Si O O O Si O O O O O O O O O Hf O O Hf O O O O Hf Hf O Hf Hf O O O O O O O Hf Hf Hf O O O Hf O O O O Hf O O O O O Hf Hf O O O O Hf O O O Hf Hf O O Hf Hf O O O Hf O Hf O O Hf Hf O Hf O Hf O O O O O Dy O O O O Nb Dy O Dy Dy O O O O O Dy Nb Dy O O", "tags": "1111110101100110011011001100011111101000000011001010110101000101010000002122121222221111211211111221122111122212122222112121221122222111112122111111111111111111111111", "positions_angstrom": [[0.376, 0.403, 14.374], [8.663, 7.168, 11.045], [9.108, 9.808, 10.964], [1.052, 0.525, 10.559], [10.056, 5.002, 11.23], [5.882, 7.003, 15.475], [4.453, 9.65, 7.13], [8.993, 3.433, 13.044], [8.537, 1.467, 6.681], [7.383, 8.724, 12.781], [4.594, 4.905, 12.104], [7.376, 3.233, 5.368], [0.946, 4.693, 7.37], [2.138, 5.456, 14.048], [5.533, 0.696, 11.154], [6.876, 3.673, 9.292], [5.668, 2.308, 6.893], [4.621, 1.809, 12.001], [1.629, 2.058, 10.707], [7.638, 4.477, 6.409], [7.555, 4.729, 10.348], [7.033, 2.103, 9.69], [7.037, 1.801, 6.153], [3.736, 7.984, 9.189], [10.361, 4.001, 12.453], [10.259, 10.251, 9.92], [4.227, 7.091, 6.782], [0.634, 2.072, 6.962], [2.06, 8.692, 7.263], [4.863, 1.68, 13.611], [3.294, 4.804, 13.103], [4.166, 5.67, 10.74], [6.671, 5.416, 17.387], [0.796, 2.82, 11.855], [0.458, 8.63, 15.497], [10.15, 5.696, 7.394], [6.307, 5.478, 15.811], [1.544, 3.213, 7.699], [5.978, 0.838, 9.54], [6.539, 0.26, 5.776], [0.088, 8.867, 9.096], [5.784, 6.479, 8.759], [7.687, 3.846, 7.907], [4.573, 2.698, 8.019], [8.716, 8.547, 11.944], [4.794, 7.014, 9.985], [0.469, 8.68, 7.514], [9.09, 5.178, 6.268], [5.349, 7.898, 11.168], [5.279, 3.87, 8.934], [5.224, 3.383, 11.817], [10.352, 9.984, 6.738], [3.127, 1.886, 11.359], [8.07, 0.542, 16.12], [9.738, 0.863, 8.868], [10.031, 9.484, 14.439], [5.798, 6.813, 7.151], [8.908, 5.707, 10.376], [4.536, 1.378, 8.975], [9.944, 0.983, 7.268], [3.575, 8.362, 7.6], [7.549, 2.03, 15.611], [6.461, 5.6, 6.322], [0.722, 4.905, 13.523], [6.073, 9.755, 6.993], [2.18, 4.966, 15.639], [9.519, 5.755, 8.887], [6.605, 8.215, 6.841], [3.15, 3.108, 7.358], [6.627, 10.364, 8.409], [1.504, 2.949, 9.287], [10.481, 7.232, 6.996], [4.709, 1.199, 22.814], [0.882, 2.346, 18.54], [1.207, 7.92, 24.204], [1.204, 9.174, 22.621], [6.368, 10.319, 20.906], [6.456, 5.335, 23.104], [9.504, 0.697, 17.016], [1.209, 6.448, 22.816], [6.455, 3.961, 24.574], [8.203, 9.176, 22.621], [9.956, 5.337, 23.104], [4.709, 2.668, 24.206], [1.177, 7.252, 19.048], [1.243, 3.623, 20.437], [9.862, 0.952, 19.25], [10.266, 5.098, 20.832], [8.206, 6.451, 22.814], [3.045, 7.505, 17.107], [2.989, 2.5, 20.372], [1.21, 3.922, 22.624], [8.169, 7.406, 18.938], [6.455, 7.708, 20.804], [3.094, 6.398, 19.145], [1.208, 8.876, 20.494], [0.845, 1.093, 16.133], [2.958, 1.521, 24.631], [2.956, 3.962, 24.582], [2.342, 10.272, 16.575], [8.071, 3.432, 20.544], [9.952, 1.522, 24.631], [2.959, 6.772, 24.632], [6.461, 4.946, 21.004], [8.12, 2.254, 18.731], [6.513, 6.148, 19.334], [9.923, 7.804, 20.754], [6.456, 9.212, 24.579], [8.207, 1.204, 22.805], [4.707, 6.45, 22.812], [1.003, 10.203, 18.988], [9.954, 0.086, 23.105], [4.602, 3.69, 20.557], [6.455, 6.77, 24.631], [9.957, 6.772, 24.63], [4.713, 9.175, 22.619], [4.704, 3.923, 22.623], [2.956, 0.086, 23.104], [2.979, 10.244, 20.881], [9.924, 2.505, 20.658], [1.206, 1.199, 22.821], [4.761, 8.905, 20.526], [4.708, 7.92, 24.204], [9.948, 10.318, 20.998], [2.957, 9.213, 24.573], [8.207, 2.67, 24.2], [6.42, 0.903, 19.02], [6.254, 2.439, 20.458], [8.207, 3.928, 22.618], [6.461, 1.519, 24.628], [8.206, 7.92, 24.205], [9.955, 3.964, 24.575], [6.459, 0.083, 23.103], [2.898, 5.057, 20.976], [1.95, 4.659, 18.693], [9.882, 6.33, 19.264], [8.175, 8.843, 20.548], [8.266, 4.846, 19.194], [1.207, 2.672, 24.208], [9.923, 8.622, 13.081], [2.958, 5.334, 23.108], [9.952, 9.213, 24.576], [8.18, 10.23, 19.122], [4.927, 1.954, 18.022], [10.442, 3.014, 16.068], [3.055, 7.747, 20.62], [8.459, 3.846, 17.001], [5.332, 4.203, 15.418], [5.818, 5.579, 12.929], [7.719, 4.948, 15.16], [6.752, 10.448, 16.923], [2.417, 8.434, 15.669], [4.636, 2.241, 15.84], [2.47, 2.415, 16.421], [2.93, 0.897, 18.822], [7.005, 3.546, 13.622], [8.548, 9.924, 15.02], [4.684, 5.0, 19.096], [4.957, 7.465, 18.803], [10.24, 5.163, 17.48], [2.381, 7.059, 14.214], [5.325, 8.63, 16.917], [1.27, 4.026, 16.977], [5.596, 7.837, 13.256], [4.128, 8.998, 15.033], [4.799, 10.014, 18.801]]}, "structure_after_r2SCAN": {"cell_angstrom": [10.5, 10.5, 30.0], "elements": "O O O O O O O O O O Si O O Si O Si O Si Si Si O O Si O Si Si O O O O O O O O O Si Si Si Si O O O O Si Si Si Si O O O O O O Si O Si Si Si O Si Si O O O Si O O O O O O O O O Hf O O Hf O O O O Hf Hf O Hf Hf O O O O O O O Hf Hf Hf O O O Hf O O O O Hf O O O O O Hf Hf O O O O Hf O O O Hf Hf O O Hf Hf O O O Hf O Hf O O Hf Hf O Hf O Hf O O O O O Dy O O O O Nb Dy O Dy Dy O O O O O Dy Nb Dy O O", "tags": "1111110101100110011011001100011111101000000011001010110101000101010000002122121222221111211211111221122111122212122222112121221122222111112122111111111111111111111111", "positions_angstrom": [[0.477, 0.281, 14.14], [8.604, 7.153, 10.93], [9.038, 9.807, 10.927], [0.977, 0.519, 10.594], [10.074, 5.057, 11.263], [5.808, 6.521, 15.283], [4.453, 9.65, 7.13], [9.096, 3.279, 12.919], [8.537, 1.467, 6.681], [7.445, 8.605, 12.762], [4.616, 4.75, 11.964], [7.376, 3.233, 5.368], [0.946, 4.693, 7.37], [2.256, 5.495, 13.82], [5.549, 0.562, 11.103], [6.876, 3.673, 9.292], [5.668, 2.308, 6.893], [4.572, 1.634, 11.904], [1.618, 2.023, 10.674], [7.638, 4.477, 6.409], [7.581, 4.676, 10.371], [7.024, 2.105, 9.717], [7.037, 1.801, 6.153], [3.736, 7.984, 9.189], [10.423, 3.997, 12.421], [10.219, 10.238, 9.915], [4.227, 7.091, 6.782], [0.634, 2.072, 6.962], [2.06, 8.692, 7.263], [4.796, 1.405, 13.487], [3.298, 4.657, 12.921], [4.17, 5.603, 10.659], [6.732, 4.846, 17.066], [0.943, 2.895, 11.836], [0.723, 8.568, 15.251], [10.15, 5.696, 7.394], [6.292, 5.005, 15.521], [1.544, 3.213, 7.699], [5.978, 0.838, 9.54], [6.539, 0.26, 5.776], [0.088, 8.867, 9.096], [5.784, 6.479, 8.759], [7.687, 3.846, 7.907], [4.573, 2.698, 8.019], [8.732, 8.487, 11.857], [4.776, 6.98, 9.955], [0.469, 8.68, 7.514], [9.09, 5.178, 6.268], [5.359, 7.844, 11.126], [5.279, 3.87, 8.934], [5.18, 3.196, 11.708], [10.352, 9.984, 6.738], [3.104, 1.712, 11.27], [8.18, 0.248, 15.822], [9.738, 0.863, 8.868], [10.206, 9.337, 14.204], [5.798, 6.813, 7.151], [8.912, 5.682, 10.363], [4.536, 1.378, 8.975], [9.944, 0.983, 7.268], [3.575, 8.362, 7.6], [7.695, 1.714, 15.266], [6.461, 5.6, 6.322], [0.768, 4.904, 13.534], [6.073, 9.755, 6.993], [2.424, 5.16, 15.446], [9.519, 5.755, 8.887], [6.605, 8.215, 6.841], [3.15, 3.108, 7.358], [6.627, 10.364, 8.409], [1.504, 2.949, 9.287], [10.481, 7.232, 6.996], [4.859, 0.432, 22.41], [1.113, 1.505, 18.147], [1.357, 7.153, 23.799], [1.354, 8.407, 22.216], [6.547, 9.596, 20.53], [6.605, 4.569, 22.699], [9.625, 0.408, 16.686], [1.359, 5.682, 22.412], [6.605, 3.194, 24.169], [8.353, 8.409, 22.216], [10.106, 4.57, 22.699], [4.858, 1.902, 23.801], [1.377, 6.552, 18.721], [1.37, 2.884, 20.032], [10.026, 0.257, 18.84], [10.334, 4.348, 20.444], [8.356, 5.685, 22.409], [3.217, 7.634, 16.73], [3.061, 1.79, 20.114], [1.36, 3.156, 22.219], [8.29, 6.778, 18.569], [6.587, 7.029, 20.431], [3.225, 5.649, 18.987], [1.348, 8.153, 20.108], [1.011, 0.98, 15.914], [3.108, 0.754, 24.227], [3.106, 3.195, 24.178], [2.749, 10.368, 16.17], [8.297, 2.816, 20.136], [10.102, 0.756, 24.226], [3.108, 6.006, 24.227], [6.631, 4.233, 20.58], [8.227, 1.665, 18.396], [6.622, 5.51, 18.987], [10.057, 7.105, 20.383], [6.606, 8.446, 24.174], [8.357, 0.437, 22.401], [4.856, 5.684, 22.408], [1.131, 9.433, 18.573], [10.104, -0.681, 22.7], [4.81, 2.835, 20.05], [6.605, 6.003, 24.226], [10.106, 6.005, 24.225], [4.862, 8.408, 22.214], [4.854, 3.157, 22.218], [3.106, -0.68, 22.699], [3.115, 9.516, 20.487], [10.108, 1.779, 20.249], [1.355, 0.432, 22.416], [4.897, 8.21, 20.134], [4.858, 7.153, 23.799], [10.082, 9.59, 20.585], [3.107, 8.446, 24.168], [8.356, 1.903, 23.795], [6.595, 0.322, 18.759], [6.526, 1.729, 20.278], [8.356, 3.161, 22.213], [6.611, 0.752, 24.224], [8.356, 7.154, 23.8], [10.105, 3.197, 24.17], [6.609, -0.683, 22.698], [2.996, 4.33, 20.57], [1.947, 4.028, 18.276], [9.999, 5.695, 18.913], [8.315, 8.186, 20.135], [8.433, 4.239, 18.756], [1.356, 1.905, 23.803], [10.054, 8.464, 12.858], [3.107, 4.567, 22.704], [10.101, 8.447, 24.172], [8.313, 9.574, 18.69], [4.963, 1.55, 18.13], [10.566, 2.796, 15.732], [3.206, 7.039, 20.384], [8.558, 3.449, 16.586], [5.372, 3.708, 15.128], [5.875, 5.354, 12.766], [7.725, 4.606, 14.838], [6.825, 10.195, 16.602], [2.682, 8.47, 15.265], [4.62, 1.747, 15.626], [2.545, 2.455, 15.913], [3.037, 0.197, 18.574], [7.061, 3.217, 13.327], [8.7, 9.612, 14.791], [4.813, 4.319, 18.76], [5.001, 6.807, 18.464], [10.284, 4.948, 16.972], [2.615, 7.081, 13.809], [5.47, 8.205, 16.639], [1.384, 3.981, 16.443], [5.69, 7.613, 13.16], [4.489, 8.906, 14.748], [4.987, 9.432, 18.465]]}, "notes_on_the_results": {"known_limit": "Where our DFT code holds a lanthanide's 4f shell in the core, it uses pslibrary's PAW files with an added f projector. That projector was set by agreement with VASP, so a repeat in VASP isn't wholly independent. "}, "run_times": ["melt and quench of 2 cells with the learned potential PET-MAD, 64 runs (166 atoms): 2,020 to 5,031 s each on 4 vCPUs (AMD EPYC, Intel Xeon).", "r²SCAN relaxation in our DFT code, 128 runs (166 atoms): 117 to 952 s each on 16 vCPUs (AMD EPYC, Intel Xeon).", "HSE06 single point in our DFT code, 4 runs (166 atoms): 514 to 1,185 s each on 16 vCPUs (AMD EPYC, Intel Xeon)."]}